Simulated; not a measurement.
{"formula": "Ca6SnO8", "space_group": "Fm-3m", "property": "core-level shift in X-ray photoemission", "of": {"line": "O 1s", "reference": "IrO₂, in space group 136"}, "method": {"name": "r²SCAN without spin–orbit coupling, with a core electron taken out of one atom in a supercell of 60 atoms, and the valence electrons relaxed (ΔSCF). Our own script subtracts the reference crystal's result", "program": "VASP 6.6.1, with our DFT code and pydefect 0.10.1 for a charged supercell's images", "known_error": "In our tests on 16 lines of oxides with a gap, 11 shifts were 0.4 to 1.5 eV above the measured ones, by 1.1 on average, and the others, which were Ti's and those of the narrow-gap Bi₂O₂Se, were up to 0.8 below them."}, "notes": ["The hole leaves the supercell charged. The screening part includes a correction of +0.64 eV for its periodic images, with the electrons' permittivity of 3.3 that our DFT code gives in r²SCAN.", "Counted from the valence band's top, as the known error's measurements of such crystals are too, a shift tells as much of that top as of the atom's charge. Counted from the Fermi level, as most spectra are, the line would lie higher by up to that top's real distance from the conduction band. The top is r²SCAN's, whose error differs between kinds of state, so a small shift between two crystals with unlike tops may be the functional's.", "The sites of O are numbered as the structure lists them, and a value without a site is the mean over its atoms.", "A positive shift is a higher binding energy than the reference's. The initial-state part is from the level's depth in the ground state, and the screening part is positive where the hole is screened less well than in the reference. Satellites, vibrations and surfaces are left out.", "The level's depth is from the crystal's own cell, and the screening part from two runs of the supercell with the same settings, with the hole and without. There the hole's atom is a species of its own, and the others may have softer PAW files.", "The reference was calculated at its measured structure.", "The remaining notes are on the crystal's structure and ground state.", "The gap in r²SCAN is typically 20 to 30% too narrow, by our tests."], "values": {"binding_energy_from_the_valence_band_top_eV": 527.49, "binding_energy_shift_eV": -2.51, "initial_state_part_eV": -4.29, "screening_part_eV": 1.78, "binding_energy_from_the_valence_band_top_by_site_eV": {"O1": 527.45, "O2": 527.51}, "binding_energy_shift_by_site_eV": {"O1": -2.55, "O2": -2.49}, "initial_state_part_by_site_eV": {"O1": -4.41, "O2": -4.25}, "screening_part_by_site_eV": {"O1": 1.86, "O2": 1.76}, "counted_from": "the valence band's top", "reference_counted_from": "the Fermi level"}, "structure": {"cell": {"a": 9.521}, "sites": [["Ca", "24d", 0, 0.25, 0.25], ["Sn", "4a", 0, 0, 0], ["O", "8c", 0.25, 0.25, 0.25], ["O", "24e", 0.2208, 0, 0]], "relaxed_in": "r²SCAN", "starting_structure": "a calculated one, made by putting other elements into a structure from the Materials Project or the Crystallography Open Database and relaxing it with the learned potential PET-OMat"}, "ground_state": {"method": "r²SCAN", "program": "our DFT code", "energy_above_hull_meV_per_atom": 14, "magnetic_order": "none"}, "run_times": {"this_property": ["Our DFT code, r²SCAN DFPT permittivity and Born charges with their ground state (15 atoms, 4×4×4 k-mesh, 4×4×4 k-mesh for the density and further k-points of its own for the field's response): 6 s on 16 vCPUs (AMD EPYC).", "pydefect, image-charge correction: 2 s on 4 vCPUs (Intel Xeon).", "Its runs, timed or not, include those on its reference."]}}